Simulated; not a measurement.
{"formula": "Sn2P2O7", "space_group": "P2_1/c", "property": "phonon spectrum", "method": {"name": "harmonic phonons by finite displacements in r²SCAN", "program": "Our DFT code for the forces and phonopy 4.13 for the interpolation, with our own scripts for the force constants and sums", "known_error": "In our tests of r²SCAN, 11 of 136 crystals with a measured structure had an imaginary mode, and in 7 crystals whose lowest mode was at 20i to 73i cm⁻¹, VASP's lay within 9 cm⁻¹ of it."}, "notes": ["The force constants are from frozen waves at 10 distinct wavevectors, on a superlattice that is at least 14 Å across.", "The LO–TO splitting is from Born charges and ε∞ found by perturbation theory in our DFT code with r²SCAN.", "The optical frequencies at Γ are without the shift of the longitudinal modes.", "The zone's boundary is listed only where a wave doubles the cell.", "The dispersion's lines are in the reciprocal axes of the conventional cell, and run from Γ up to the wave that doubles the primitive cell. A point with * is interpolated, which is least sure for the lowest branches, and can make a real mode imaginary. At ζ = 0 the longitudinal modes have their shift for that direction.", "A negative frequency is an imaginary one.", "Wavevectors q are in the reciprocal axes of the conventional cell.", "The values leave out spin–orbit coupling.", "The remaining notes are on the crystal's structure and ground state.", "The gap in r²SCAN is typically 20 to 30% too narrow, by our tests."], "caution": "Some of these results are doubtful; see the notes after them.", "values": {"has_imaginary_modes": true, "most_imaginary_frequency_cm-1": -88, "most_imaginary_at": "Γ", "highest_frequency_cm-1": 1206, "optical_frequencies_at_gamma_cm-1": [-88, -70, -10, 24, 50, 67, 77, 87, 93, 97, 112, 113, 121, 125, 128, 138, 144, 154, 159, 178, 182, 182, 186, 250, 259, 277, 286, 299, 314, 315, 322, 354, 355, 371, 376, 412, 424, 502, 506, 506, 507, 517, 518, 551, 554, 555, 562, 694, 697, 948, 954, 1040, 1045, 1051, 1066, 1079, 1086, 1094, 1099, 1102, 1112, 1119, 1163], "highest_longitudinal_frequency_at_gamma_cm-1": 1206, "frequencies_at_zone_boundary_cm-1": {"q = (1/2, 0, 0)": [-80, -58, -40, -30, 54, 56, 63, 63, 64, 71, 80, 89, 106, 115, 120, 122, 134, 134, 135, 148, 163, 165, 198, 203, 208, 234, 263, 268, 275, 298, 306, 318, 322, 322, 350, 356, 367, 373, 394, 402, 492, 500, 501, 521, 529, 535, 536, 537, 565, 567, 699, 705, 949, 966, 1043, 1050, 1055, 1059, 1075, 1091, 1092, 1095, 1110, 1115, 1156, 1188], "q = (0, 1/2, 1/2)": [-77, -77, 37, 37, 56, 56, 60, 60, 69, 69, 88, 88, 97, 97, 118, 118, 137, 137, 146, 146, 151, 151, 208, 208, 228, 228, 272, 272, 290, 290, 306, 306, 321, 321, 356, 356, 363, 363, 408, 408, 503, 503, 508, 508, 523, 523, 548, 548, 563, 563, 700, 700, 955, 955, 1041, 1041, 1070, 1070, 1071, 1071, 1100, 1100, 1125, 1125, 1186, 1186], "q = (1/2, 1/2, 1/2)": [-70, -70, -22, -22, 46, 46, 63, 63, 73, 73, 89, 89, 99, 99, 118, 118, 127, 127, 143, 143, 161, 161, 173, 173, 179, 179, 264, 264, 284, 284, 293, 293, 322, 322, 364, 364, 367, 367, 413, 413, 494, 494, 508, 508, 532, 532, 558, 558, 560, 560, 700, 700, 967, 967, 1041, 1041, 1060, 1060, 1073, 1073, 1092, 1092, 1132, 1132, 1142, 1142], "q = (0, 1/2, 0)": [-69, -69, -38, -38, 36, 36, 52, 52, 81, 81, 84, 84, 89, 89, 117, 117, 128, 128, 132, 132, 158, 158, 178, 178, 190, 190, 270, 270, 294, 294, 308, 308, 321, 321, 360, 360, 363, 363, 421, 421, 503, 503, 508, 508, 526, 526, 554, 554, 560, 560, 695, 695, 954, 954, 1048, 1048, 1068, 1068, 1088, 1088, 1100, 1100, 1110, 1110, 1174, 1174], "q = (0, 0, 1/2)": [-68, -68, 23, 23, 50, 50, 56, 56, 76, 76, 86, 86, 100, 100, 120, 120, 130, 130, 146, 146, 154, 154, 211, 211, 231, 231, 267, 267, 285, 285, 310, 310, 318, 318, 359, 359, 364, 364, 406, 406, 500, 500, 512, 512, 520, 520, 547, 547, 569, 569, 699, 699, 957, 957, 1036, 1036, 1067, 1067, 1080, 1080, 1100, 1100, 1124, 1124, 1181, 1181], "q = (1/2, 1/2, 0)": [-67, -67, -35, -35, 44, 44, 68, 68, 78, 78, 91, 91, 93, 93, 120, 120, 132, 132, 153, 153, 159, 159, 202, 202, 212, 212, 267, 267, 302, 302, 308, 308, 316, 316, 356, 356, 366, 366, 398, 398, 497, 497, 513, 513, 530, 530, 536, 536, 565, 565, 703, 703, 956, 956, 1048, 1048, 1054, 1054, 1090, 1090, 1099, 1099, 1104, 1104, 1170, 1170], "q = (1/2, 0, 1/2)": [-64, -64, -46, -46, 48, 48, 63, 63, 81, 81, 87, 87, 104, 104, 114, 114, 126, 126, 139, 139, 161, 161, 176, 176, 182, 182, 256, 256, 285, 285, 301, 301, 313, 313, 364, 364, 370, 370, 413, 413, 493, 493, 514, 514, 527, 527, 559, 559, 561, 561, 699, 699, 969, 969, 1040, 1040, 1060, 1060, 1074, 1074, 1093, 1093, 1119, 1119, 1154, 1154]}, "dispersion_cm-1": {"(ζ, 0, 0)": {"ζ = 0": [-88, -70, -10, 0, 0, 0, 39, 50, 67, 77, 87, 93, 97, 112, 113, 121, 125, 128, 141, 144, 154, 159, 178, 182, 186, 206, 250, 259, 277, 299, 314, 315, 322, 334, 354, 355, 371, 376, 413, 424, 502, 505, 506, 507, 518, 531, 551, 554, 555, 571, 694, 697, 955, 955, 1040, 1045, 1051, 1066, 1079, 1093, 1094, 1102, 1111, 1119, 1163, 1201], "ζ = 1/4*": [-83, -61, -30, -27, 45, 47, 60, 64, 65, 69, 73, 81, 97, 112, 113, 116, 131, 134, 141, 144, 154, 161, 189, 195, 204, 207, 255, 264, 277, 302, 311, 313, 322, 329, 354, 357, 359, 375, 408, 415, 497, 501, 508, 511, 520, 530, 547, 548, 561, 567, 696, 701, 953, 959, 1040, 1048, 1052, 1061, 1076, 1084, 1098, 1101, 1110, 1141, 1142, 1193], "ζ = 1/2": [-80, -58, -40, -30, 54, 56, 63, 63, 64, 71, 80, 89, 106, 115, 120, 122, 134, 134, 135, 148, 163, 165, 198, 203, 208, 234, 263, 268, 275, 298, 306, 318, 322, 322, 350, 356, 367, 373, 394, 402, 492, 500, 501, 521, 529, 535, 536, 537, 565, 567, 699, 705, 949, 966, 1043, 1050, 1055, 1059, 1075, 1091, 1092, 1095, 1110, 1115, 1156, 1188]}, "(0, ζ, 0)": {"ζ = 0": [-88, -70, -9, 0, 0, 0, 24, 52, 67, 77, 87, 93, 102, 112, 113, 121, 125, 130, 138, 145, 154, 159, 178, 182, 182, 186, 259, 277, 286, 299, 308, 314, 315, 322, 354, 355, 371, 376, 412, 425, 502, 505, 506, 509, 517, 537, 551, 555, 558, 562, 694, 697, 948, 960, 1040, 1051, 1066, 1079, 1086, 1089, 1099, 1102, 1106, 1112, 1163, 1182], "ζ = 1/4*": [-82, -65, -36, -7, 19, 29, 37, 50, 68, 79, 87, 90, 95, 107, 115, 119, 126, 129, 131, 140, 156, 160, 177, 180, 187, 188, 263, 275, 288, 301, 303, 313, 319, 321, 356, 357, 369, 370, 416, 424, 502, 504, 507, 509, 520, 533, 552, 554, 559, 562, 694, 696, 950, 958, 1043, 1050, 1066, 1074, 1087, 1089, 1100, 1101, 1108, 1112, 1167, 1179], "ζ = 1/2": [-69, -69, -38, -38, 36, 36, 52, 52, 81, 81, 84, 84, 89, 89, 117, 117, 128, 128, 132, 132, 158, 158, 178, 178, 190, 190, 270, 270, 294, 294, 308, 308, 321, 321, 360, 360, 363, 363, 421, 421, 503, 503, 508, 508, 526, 526, 554, 554, 560, 560, 695, 695, 954, 954, 1048, 1048, 1068, 1068, 1088, 1088, 1100, 1100, 1110, 1110, 1174, 1174]}, "(0, 0, ζ)": {"ζ = 0": [-88, -70, -10, 0, 0, 0, 33, 50, 67, 77, 87, 93, 97, 112, 113, 121, 126, 128, 139, 144, 154, 159, 178, 182, 186, 250, 257, 259, 277, 286, 299, 314, 315, 322, 354, 355, 371, 376, 416, 424, 502, 506, 507, 512, 518, 524, 551, 554, 555, 586, 694, 697, 955, 957, 1040, 1045, 1051, 1066, 1079, 1094, 1098, 1102, 1107, 1119, 1163, 1194], "ζ = 1/4*": [-82, -61, -23, 24, 28, 28, 47, 55, 71, 79, 85, 91, 94, 114, 116, 121, 130, 132, 137, 142, 153, 157, 189, 200, 212, 245, 256, 266, 280, 287, 307, 312, 315, 320, 353, 358, 369, 370, 411, 416, 498, 501, 509, 513, 521, 522, 549, 550, 561, 579, 696, 698, 956, 957, 1038, 1038, 1059, 1068, 1077, 1090, 1098, 1101, 1115, 1124, 1168, 1192], "ζ = 1/2": [-68, -68, 23, 23, 50, 50, 56, 56, 76, 76, 86, 86, 100, 100, 120, 120, 130, 130, 146, 146, 154, 154, 211, 211, 231, 231, 267, 267, 285, 285, 310, 310, 318, 318, 359, 359, 364, 364, 406, 406, 500, 500, 512, 512, 520, 520, 547, 547, 569, 569, 699, 699, 957, 957, 1036, 1036, 1067, 1067, 1080, 1080, 1100, 1100, 1124, 1124, 1181, 1181]}}, "density_of_states": {"bin_width_cm-1": 100, "percent_of_modes": [14, 17, 9, 12, 5, 13, 2, 1, 0, 3, 11, 7, 0], "percent_imaginary": 5.5}, "mean_frequency_cm-1": null, "zero_point_energy_meV_per_atom": null, "vibrational_entropy_J_per_K_mol_atoms": null, "isochoric_heat_capacity_J_per_K_mol_atoms": null}, "structure": {"cell": {"a": 5.227, "b": 9.661, "c": 7.443, "beta": 115.21}, "sites": [["Sn", "4e", 0.3535, 0.1178, 0.6408], ["P", "4e", 0.116, 0.6079, 0.3917], ["O", "2a", 0, 0, 0], ["O", "4e", 0.0846, 0.2302, 0.171], ["O", "4e", 0.1033, 0.5367, 0.2047], ["O", "4e", 0.4147, 0.6454, 0.5359]], "relaxed_in": "r²SCAN", "starting_structure": "a calculated one from the Materials Project"}, "ground_state": {"method": "r²SCAN", "program": "our DFT code", "energy_above_hull_meV_per_atom": 16, "magnetic_order": "none"}, "notes_on_the_results": {"notes": ["There are imaginary modes at 10 of the 10 wavevectors that were calculated. The lowest calculated mode is 88i cm⁻¹ at Γ. It has 98% of its kinetic energy on O. O moves furthest. So the crystal would distort at 0 K, unless zero-point motion prevents it. Heat can make such a structure stable, which harmonic phonons can't show.", "The sums over the modes don't count as values, since they need every mode to be real. With every imaginary mode, which is 5.5% of all, taken as a real one of the same size, the sums over the zone give a mean frequency of 442 cm⁻¹, a zero-point energy of 82.3 meV per atom, and at 298 K an entropy of 22.6 and a heat capacity of 17.2 J/(K·mol of atoms). The lowest gap in the spectrum runs from 165 to 172 cm⁻¹.", "The remaining notes are on the crystal's structure and ground state.", "The crystal lies 16 meV per atom above another structure of this formula, a measured one (COD 4000542) in space group P-1."]}, "run_times": {"this_property": ["Our DFT code, r²SCAN single point (22 atoms, 48 k-points): 40 s on 4 vCPUs (Intel Xeon).", "Our DFT code, r²SCAN single point, 224 runs: from 6 s (22 atoms, 48 k-points) to 2.3 min (88 atoms, 12 k-points) on 16 vCPUs, summing to 1.7 h.", "Our DFT code, r²SCAN DFPT permittivity and Born charges with their ground state (22 atoms, 36 k-points, further k-points of its own for the field's response): 53 s on 16 vCPUs (Intel Xeon).", "phonopy, phonon spectrum and thermal properties from given force constants (22 atoms): 21 s on 4 vCPUs (Intel Xeon).", "phonopy, phonon density of states from given force constants (22 atoms): 4 s on 4 vCPUs (Intel Xeon).", "phonopy, phonon dispersion from given force constants (22 atoms): 2 s on 4 vCPUs (Intel Xeon).", "Together these used 28 vCPU-hours."]}}